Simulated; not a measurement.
{"formula": "Ru2Rh2Pt", "space_group": "P-3m1", "property": "Bader charges", "method": {"name": "r²SCAN, with Bader's analysis of the density", "program": "our DFT code", "known_error": "In our tests on over 100 crystals, our DFT code's and VASP's mean charges of an element differed by 0.01 e in the median, and by about 0.3 e at most, in perchlorates, where our DFT code's match a calculation with all the electrons."}, "notes": ["A Bader charge is not an oxidation state: in a salt it's usually smaller, and in an alloy it also counts how the atoms share the space.", "Our own script averages the atoms' charges, and gives any maximum of the density on a bond between two like atoms of a non-metal or metalloid to those atoms.", "Electrons between the atoms, as in an electride, count as an atom's unless the density has a maximum there.", "The values leave out spin–orbit coupling."], "values": {"mean_charges_e": {"Ru": 0.09, "Rh": 0.0, "Pt": -0.19}, "mean_basin_volumes_Å3": {"Ru": 13.3, "Rh": 13.8, "Pt": 15.7}}, "structure": {"cell": {"a": 2.712, "c": 10.958}, "sites": [["Ru", "2d", "1/3", "2/3", 0.4051], ["Rh", "2d", "1/3", "2/3", 0.7883], ["Pt", "1a", 0, 0, 0]], "relaxed_in": "r²SCAN", "starting_structure": "a calculated one from the Alexandria database"}, "ground_state": {"method": "r²SCAN", "program": "our DFT code", "energy_above_hull_meV_per_atom": 0, "magnetic_order": "none"}, "run_times": {"this_property": ["Our DFT code, r²SCAN single point with Bader charges (5 atoms, 1,620 k-points): 15 s on 4 vCPUs (AMD EPYC)."]}}